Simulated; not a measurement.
{"formula": "SrLaAuSi3", "space_group": "Fmmm", "property": "optical response and colour of a metal", "method": {"name": "r²SCAN", "program": "dft", "known_error": "In our tests on 21 metals, its reflectance near 633 nm missed the measured one by 4 percentage points in the median, but by 19 to 28 in copper, TiN and AuAl₂, and in an earlier test by 38 in VN."}, "notes": ["The spectrum is that of independent particles, without local fields or spin–orbit coupling. The free electrons' damping isn't calculated, but taken as 0.1 eV. The transitions between bands are smeared by 0.1 eV, and their lifetimes, which would smooth peaks and dips, are left out.", "A reflectance is a flat surface's at normal incidence, and the colour is that of its mirror reflection in daylight. They and ε are means over polarisations. The film is free-standing and has that mean ε, and the sunlight is AM1.5G. The sphere is far smaller than the wavelength, and a value for a range is a mean over photon energy. The dip is the lowest clear local minimum from 390 to 750 nm, and its place is only rough.", "r²SCAN misplaces the f levels of La, so the transitions from or to them are unreliable.", "The lowest plasmon is taken as the first energy at which ε₁ rises through zero with an ε₂ under 2, or under 5 if that zero is sharp. The strongest peak of energy loss can lie far higher. Over 8 eV ε₁ often grazes zero, so the plasmon can be many eV wide, and another zero could have counted. Its energy hasn't been tested against measurement."], "values": {"unscreened_plasma_energy_of_free_electrons_eV": 2.89, "least_unscreened_plasma_energy_over_polarisations_eV": 2.6, "polarisation_of_plasmon_and_onset": "along a", "lowest_plasmon_eV": 13.29, "interband_onset_eV": null, "reflectance_percent": {"450 nm": 43, "550 nm": 46, "633 nm": 41, "650 nm": 41}, "permittivity_at_633_nm": {"ε1": 10, "ε2": 17}, "dip_in_reflectance": {"wavelength_nm": 650, "reflectance_percent": 41}, "interband_ε2": {"0.5 eV": 17, "0.75 eV": 16, "1 eV": 10, "1.25 eV": 13, "1.5 eV": 14, "2 eV": 17, "3 eV": 14, "5 eV": 7.8}, "colour_CIELAB": {"L*": 72, "a*": -2, "b*": 1, "C*": 2}, "sunlight_absorbed_by_an_opaque_piece_percent": 55, "daylight_through_a_10_nm_film_percent": 27, "width_of_hyperbolic_range_eV": 0.0, "absorption_of_a_small_sphere_in_water_um2_per_um3": {"400 to 700 nm": 12, "700 to 1350 nm": 5.9}, "mean_interband_ε2_from_800_to_2500_nm": 14}, "structure": {"cell": {"a": 8.369, "b": 9.162, "c": 14.414}, "sites": [["Sr", "8h", 0, 0.2484, 0], ["La", "8f", 0.25, 0.25, 0.25], ["Au", "8i", 0, 0, 0.3344], ["Si", "8i", 0, 0, 0.1651], ["Si", "16n", 0.2457, 0, 0.0831]], "relaxed_in": "r²SCAN", "starting_structure": "a calculated one from the Open Quantum Materials Database"}, "ground_state": {"method": "r²SCAN", "program": "dft", "energy_above_hull_meV_per_atom": 36, "magnetic_order": "none"}, "notes_on_the_results": {"notes": ["The free electrons' plasma energy is 2.89 eV (3.4 along a, 2.6 along b and 2.6 along c). The plasmon is given for light polarised along a, where the crystal conducts best. That polarisation's ε₁ first rises through zero at 0.87 eV, but with an ε₂ of 15 that is too damped to count as a plasmon. The lowest zero that is sharp, or has little loss, is the plasmon at 13.29 eV.", "Up to 8 eV, the mean ε₂ of the transitions between bands has a local peak of 19 at 2.1 eV. For light polarised along a, the ε₂ of the transitions between bands is already over 1 at 0.3 eV, the lowest energy that is looked at, so no onset is given. A clear window, in which it stays under 1 just above the plasmon, is looked for only where the plasmon lies under 5 eV.", "At 633 nm, by axis, ε is 14 + 23i along a, 4.3 + 4.5i along b and 13 + 23i along c. Depending on the polarisation, it reflects 51% along a, 22% along b and 51% along c, a contrast of 29 points.", "Between 0.5 and 5 eV, a small sphere of it in water absorbs with its most prominent peak at 1.76 eV, where its cross-section for each volume is 9.9 μm² per μm³ and ε is 0.91 + 6.6i for the polarisation that absorbs most. By 5 eV that cross-section has risen further, to 61. The sphere's plasmon needs ε₁ near −3.5 and a small ε₂.", "From 3.31 eV to 6.04 eV, ε₁ is negative for one polarisation and positive for another, and that is the widest of several such stretches. But to count as hyperbolic it has to be larger in size than ε₂ in both, and no such range is 0.05 eV wide. Within that stretch it comes nearest at 3.74 eV, where ε is −4.4 + 11i along a, 3.6 + 8.5i along b and −5.8 + 14i along c.", "The remaining notes are on the crystal's structure and ground state.", "Another structure of this formula, one from OQMD in space group Fmmm too but with its atoms arranged differently, lies 36 meV per atom below the crystal."]}, "run_times": {"this_property": ["r²SCAN single point with independent-particle optics (12 atoms, 243 k-points, 165 bands, k·p interpolation between the k-points): 5.0 min on 4 vCPUs (Intel Xeon)."]}}